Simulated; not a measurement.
{"property": "adsorption energy", "adsorbate": "HfCl4", "adsorbate_name": "hafnium tetrachloride", "adsorbate_formula": "Cl4Hf", "surface": "bare monoclinic WO₃(001)", "series": ["Adsorption of compounds of Hf on bare monoclinic WO₃(001), changing the ligands", "Adsorption of the compounds MCl4 on bare monoclinic WO₃(001), changing the central atom M", "Adsorption of HfCl4 on bare oxides, changing the oxide"], "definition": "The energy of the slab with one adsorbate, less those of the relaxed clean slab and the free adsorbate, so that a negative one means binding. It has no zero-point, thermal or spin–orbit term.", "method": "Plane-wave PAW DFT, with a dipole correction and Gaussian smearing of 0.01 eV, extrapolated to none. r²SCAN+rVV10 relaxed the slabs at a cutoff of 570 eV with a shifted 2×2 mesh. rev-vdW-DF2, RPBE-D3, HSE06-D3 and ωB97M-V are self-consistent single points on those structures, at 510 eV (570 for ωB97M-V). D3 is the dftd3 library's, with zero damping for RPBE and Becke–Johnson damping for HSE06. The free adsorbate is in a box, at Γ. The DFT code's cutoffs are the middle of a smooth edge, and its single points have its search for lower electronic states. The slab's runs have no spin, and that with the adsorbate was tested for a magnetic state.", "slab": "The slab was cut from the bulk crystal, with 4 layers of octahedra, of which the lowest 2 are held. Half of the outer W keep their upright O. Its back is bare and relaxed. Its cell has 96 O and 32 W, and one adsorbate on one side, which is 0.92 per nm².", "search": "The learned potential PET-MAD with D3 and another learned potential proposed poses from 208 starts and 48 further moves. DFT took a few steps in 10 trials, and went on to relax 4. The search was for the whole molecule, and didn't look for its reactions, whose products may lie much lower. Starts were put in contact, so a barrier may lie between the gas and a structure here.", "known_errors": "Against 25 measured energies of small molecules on bare MgO, TiO₂ and ZnO, r²SCAN+rVV10 passed our check. It missed them by 0.12 eV on average (20% of their mean), always binding too strongly, and changes between like cases by 0.08 eV (23%). The other methods' errors in the energies were 9% in rev-vdW-DF2, 17% in RPBE-D3, 24% in HSE06-D3 and 19% in ωB97M-V. None of those adsorbates had Cl or Hf, so this case counts as unchecked. In 76 adsorptions of molecules on silicon and, less often, its oxide and nitride, mostly weak ones, the mean differences from our values corrected to CCSD(T) were 8% (0.05 eV) for r²SCAN+rVV10, 10% for rev-vdW-DF2, 12% for ωB97M-V, 15% for RPBE-D3 and 17% for HSE06-D3. In 70 random cases, two searches that were at least as thorough as this one differed by over 0.05 eV in five (by up to 1.2 eV, or about 50%), and in a sixth only one of them found a minimum with the molecule whole. So a lower structure is missed in a few per cent or more. In 25 cases, 1.3 to 2 times the area moved the energy by 0.02 eV on average (1%), and 0.19 at most. In 27 cases on nine crystalline faces, a slab half as thick again moved it by 0.01 eV on average (1%) and 0.08 at most, but on rutile TiO₂(110) the thickness moved it by up to 0.3 eV (12%).", "notes": ["The crystal's relaxed lattice is up to 2.5% from the measured one (Acta Cryst. B 25, 1420), and the slab's W planes lie 3 to 4% further apart than in that relaxed crystal."], "adsorption_energy_eV": {"r²SCAN+rVV10": -1.59, "rev-vdW-DF2": -1.2, "RPBE-D3": -0.54, "HSE06-D3": -1.29, "ωB97M-V": -1.53}, "agreement": "The 5 functionals agree on the sign. They span 1.05 eV, or 66% of r²SCAN+rVV10's value.", "log10_of_the_desorption_rate_per_s": {"about": "Only an estimate, which takes the binding energy for the barrier. Its prefactor of 1e16 per second is assumed, and could be off by two or three powers of ten. Each 0.1 eV of error in the energy is about another, and r²SCAN+rVV10 mostly binds too strongly, so the true rate is probably higher, and may lie outside the range. A reaction may come first.", "150 °C": {"r²SCAN+rVV10": -3, "range_over_the_functionals": [-3, 10]}, "300 °C": {"r²SCAN+rVV10": 2, "range_over_the_functionals": [2, 11]}}, "in_r²SCAN+rVV10": {"geometry": {"about": "A bond here is a distance within 0.4 Å of the sum of two covalent radii, or 0.3 Å with H.", "binding": "Its Hf is bonded to 2 O of the surface; 2 of its Cl are each bonded to 1 W of the surface.", "bonds_to_the_surface": {"adsorbate Hf (which had bonds to 4 Cl) to surface O (which had bonds to 1 W)": {"ang": [2.29, 2.35], "bond_index_ICOBI": [0.33, 0.29]}, "adsorbate Cl (which had bonds to 1 Hf) to surface W (which had bonds to 5 O)": {"ang": [2.78, 2.8], "bond_index_ICOBI": [0.23, 0.22]}}, "height_of_its_lowest_Cl_over_the_outermost_O_ang": 0.43, "its_most_changed_bonds_free_and_adsorbed_ang": {"Hf–Cl": [[2.3, 2.459], [2.3, 2.445], [2.3, 2.323], [2.3, 2.319]]}, "largest_move_in_the_slab_but_for_H_ang": {"O": 0.73}, "shortest_distance_to_its_periodic_images_ang": 5.78}, "parts_of_the_energy_eV": {"straining_the_slab": 0.98, "straining_the_adsorbate": 0.79, "between_its_periodic_images_without_the_slab": 0.0, "joining_the_two_in_those_shapes": -3.36}, "rVV10's_term_within_the_whole_eV": -0.6, "bader_charges_e": {"net_on_the_adsorbate's_atoms": 0.12, "at_its_closest_bonds_before_and_after": {"adsorbate Hf (which had bonds to 4 Cl)": [2.39, 2.52], "surface O (which had bonds to 1 W)": [-0.8, -0.98], "adsorbate Cl (which had bonds to 1 Hf)": [-0.6, -0.62], "surface W (which had bonds to 5 O)": [3.13, 3.13]}}, "dipole_of_the_free_adsorbate_debye": 0.01, "shift_of_the_vacuum_level_on_adsorption_eV": 0.68, "vibrations": {"about": "Harmonic and unscaled. The slab is fixed but for atoms bonded to the adsorbate (unless 6.5 or more times as heavy as their partner), so some modes are partly the slab's. The zero-point change is with all of it fixed. The adsorbed list has only modes with over 12% of their kinetic energy on the adsorbate, so it may lack the Hf–O stretching against the surface, in which mostly the slab's lighter atom moves. Modes against the surface are rough, and those under 100 cm⁻¹ aren't listed.", "free_per_cm": [398, 396, 396, 383, 103, 103, 103, 103, 103], "adsorbed_per_cm": [384, 358, 326, 323, 311, 272, 266, 177, 162, 152, 126, 119], "change_of_zero_point_energy_on_adsorption_eV": 0.03}, "other_relaxed_structures": [{"binding": "Its Hf is bonded to 1 O of the surface; 2 of its Cl are each bonded to 1 W of the surface.", "closest_bonds": ["adsorbate Hf (which had bonds to 4 Cl) to surface O (which had bonds to 1 W), 2.14 Å", "adsorbate Cl (which had bonds to 1 Hf) to surface W (which had bonds to 5 O), 2.89 Å"], "energy_from_the_same_zero_eV": -1.58}], "structure": {"about": "In Å, from the slab's nearest atom, with z along the outward normal.", "cell_ang": [[10.416, 0.0, 0.0], [-0.042, 10.416, 0.0], [0.0, 0.0, 37.0]], "adsorbate": ["Hf -0.03 -1.81 1.40", "Cl -0.10 -0.11 2.97", "Cl 0.11 -3.43 3.06", "Cl -2.34 -1.79 0.60", "Cl 2.29 -1.77 0.58"], "nearest_atoms_of_the_slab": ["O 0.00 0.00 0.00", "O -0.18 -3.78 0.12", "W 2.67 -1.93 -2.17", "W -2.78 -1.72 -2.16", "O -4.11 -2.96 -1.54", "O 3.69 -3.33 -1.61", "O 1.07 -2.91 -1.96", "O -3.82 -0.31 -1.63", "O -1.60 -3.29 -2.09", "O 4.02 -0.68 -1.86", "O 1.47 -0.36 -2.18", "O -1.24 -0.69 -2.21", "O 4.90 0.81 0.29", "W -0.15 -4.28 -1.54", "W 0.05 0.66 -1.61"]}}, "orbital_levels_from_the_vacuum_eV": {"about": "A thin slab's edges differ from a thick crystal's, and may be those of either face. An empty level within 1.2 eV of the vacuum is left out.", "r²SCAN+rVV10": {"clean_slab_over_the_whole_zone": {"highest_filled": -8.24, "lowest_empty": -6.9}, "free_adsorbate": {"highest_filled": -8.66, "lowest_empty": -2.77}, "clean_slab_on_the_mesh": {"highest_filled": -8.37, "lowest_empty": -6.31}, "with_the_adsorbate_on_the_mesh": {"highest_filled": -8.23, "lowest_empty": -6.99, "shares_of_those_on_the_adsorbate": [0.96, 0.0]}}, "HSE06": {"clean_slab_over_the_whole_zone": {"highest_filled": -8.99, "lowest_empty": -6.78}, "free_adsorbate": {"highest_filled": -9.29, "lowest_empty": -2.47}, "clean_slab_on_the_mesh": {"highest_filled": -9.12, "lowest_empty": -6.17}, "with_the_adsorbate_on_the_mesh": {"highest_filled": -8.86, "lowest_empty": -6.89, "shares_of_those_on_the_adsorbate": [0.96, 0.0]}}}, "runs_below": "They are those on the slab with its adsorbate, and any that ran out of memory. The references' had like inputs, and are left out with their warnings. The first steps were stopped after six on purpose, which the DFT code can call a failure.", "run_times": ["relaxations with a learned potential, and not DFT (133 atoms): 33 s on one shared H100.", "search for poses with the learned potential PET-MAD-S 1.6.0 and D3 (133 atoms): 2,430 s on 16 vCPUs (AMD EPYC).", "r²SCAN+rVV10 first steps from several poses in the DFT code, 3 runs (133 atoms): 499 to 1,368 s each on 8 vCPUs (AMD EPYC).", "r²SCAN+rVV10 relaxation, 4 runs (133 atoms): 287 to 402 s each on 8 vCPUs (AMD EPYC).", "r²SCAN+rVV10 forces at displaced structures, for vibrations, in the DFT code (133 atoms): 6,836 s on 8 vCPUs (AMD EPYC).", "r²SCAN+rVV10 single point, 2 runs (133 atoms): 443 to 598 s each on 16 vCPUs (AMD EPYC).", "rev-vdW-DF2 and RPBE single points (133 atoms): 148 s on 8 vCPUs (Intel Xeon).", "HSE06 single point (133 atoms): 42 s on one H200.", "ωB97M-V single point (133 atoms): 79 s on one H200."]}